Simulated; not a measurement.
{"material": "amorphous Ba₀.₈Ga₀.₂O₀.₉₄N₀.₁ on 4H-SiC", "family": "amorphous insulators on GaN and silicon carbide", "design": {"channel": "4H-SiC", "host": "Ba", "guest": "Ga", "share": 0.2, "nitrogen": 0.1}, "what": "one cell of amorphous Ba₀.₈Ga₀.₂O₀.₉₄N₀.₁", "formula": "Ba37Ga9N5O43", "method": "Quenched from the melt with the learned potential PET-MAD, which also gave the vibrations, and relaxed with its cell in r²SCAN (our DFT code). The gap with vibrations is from one snapshot, so its difference from the gap at rest is noisy. A gap is at Γ. It passes over one filled level for every 20 anions, and up to as many empty ones that are spread over fewer than ten atoms. The optical permittivity is from r²SCAN in VASP.", "check_against_measurements": {"summary": "Barriers for holes were compared with 18 photoemission values from three groups, mostly of simple oxides on GaN. A change of insulator within one group's values was 0.63 eV off, against 1.03 eV for predicting no change, but among the metal oxides alone it was hardly better than predicting no change. Barriers for electrons failed the same check (1.6 eV off, no better than no change), and oxynitrides, the interface's own dipole and the other properties are unchecked.", "properties": {"barrier for holes": {"bar": "missed, with an error in a change of 0.63 eV, where 0.5 was allowed and predicting no change gives 1.03", "least_change_taken_as_resolved": "0.65 eV"}}, "failed": {"barrier for electrons": "an error in a change of 1.63 eV, against a bar of 0.50 and 1.60 for predicting no change"}}, "known_limit": "Against 12 measured cases on GaN and SiC, ten of this method's conduction edges were within about 0.8 eV, as often high as low. MgO's was about 3 eV too low, and that of an oxide of Al and Ti 1.5 eV too high. So a change in the barrier for electrons between insulators was no better than predicting none.", "caveats": ["By our own rule, a cell is partly crystallised if its cations' strongest Bragg peak is over half a perfect crystal's. Glassy ones have 0.15 to 0.4 of it, and some lie between.", "The hybrid's gaps of these glasses can miss those of real films by about 2 eV either way. Silica's is 9.9 eV against a measured 8.9 (Afanas'ev and Stesmans, 2000), and MgO's barriers on GaN are 2.3 eV for holes and 0.1 for electrons, against a measured 1.2 and 2.8 (Supardan and colleagues, 2019)."], "quench_ps": 13.8, "partly_crystallised": false, "gap_ev": {"r2scan": 1.253, "hse06": 1.841, "dielectric_dependent_pbe0": 2.621, "dielectric_dependent_pbe0_with_vibrations": 2.635}, "cations": {"Ba": {"anions_around": 4.838, "median_bond_angstrom": 2.667}, "Ga": {"anions_around": 3.778, "median_bond_angstrom": 1.875}}, "largest_force_left_ev_angstrom": 0.043, "structure_from_learned_potential": {"lattice_angstrom": [[12.781, 0.0, 0.0], [0.0, 12.781, 0.0], [0.0, 0.0, 12.781]], "sites_fractional": [["Ba", 0.0582, 0.4455, 0.8275], ["Ba", 0.9537, 0.561, 0.5148], ["O", 0.268, 0.1526, 0.617], ["Ba", 0.177, 0.2039, 0.0971], ["Ga", 0.7607, 0.9487, 0.8077], ["N", 0.1796, 0.8064, 0.9381], ["N", 0.6237, 0.969, 0.864], ["Ba", 0.6465, 0.1103, 0.3249], ["O", 0.6429, 0.2836, 0.6635], ["Ba", 0.2911, 0.9622, 0.6609], ["O", 0.3761, 0.679, 0.2573], ["Ga", 0.9262, 0.5292, 0.0506], ["Ba", 0.7012, 0.475, 0.9669], ["Ga", 0.7119, 0.9098, 0.5626], ["O", 0.9584, 0.2199, 0.152], ["O", 0.1635, 0.0715, 0.9308], ["O", 0.7023, 0.2679, 0.0017], ["O", 0.7761, 0.5612, 0.4055], ["O", 0.652, 0.4987, 0.1562], ["Ga", 0.5256, 0.9522, 0.7549], ["Ba", 0.4621, 0.1961, 0.5984], ["O", 0.1168, 0.9001, 0.3322], ["Ba", 0.7594, 0.6572, 0.2097], ["N", 0.4275, 0.4002, 0.5139], ["Ba", 0.3653, 0.4183, 0.9713], ["O", 0.1733, 0.5727, 0.2095], ["Ba", 0.9597, 0.749, 0.9236], ["O", 0.379, 0.4409, 0.2037], ["O", 0.7599, 0.7696, 0.5478], ["Ba", 0.2225, 0.741, 0.4108], ["Ba", 0.5386, 0.2763, 0.1201], ["Ba", 0.7944, 0.3487, 0.2143], ["Ba", 0.717, 0.9946, 0.0563], ["Ba", 0.675, 0.3824, 0.4769], ["O", 0.0506, 0.591, 0.0002], ["O", 0.3684, 0.2214, 0.0102], ["O", 0.815, 0.2381, 0.3846], ["Ba", 0.2713, 0.0242, 0.3347], ["O", 0.5686, 0.0808, 0.1384], ["O", 0.17, 0.3951, 0.0361], ["Ba", 0.2013, 0.801, 0.1399], ["Ba", 0.1061, 0.7349, 0.6933], ["Ba", 0.1133, 0.2409, 0.542], ["O", 0.7566, 0.9845, 0.4464], ["Ga", 0.6939, 0.6608, 0.4717], ["O", 0.9857, 0.0901, 0.5317], ["Ba", 0.5005, 0.8388, 0.2518], ["O", 0.0973, 0.4373, 0.4751], ["O", 0.793, 0.8117, 0.8436], ["O", 0.293, 0.4368, 0.7935], ["O", 0.0516, 0.7273, 0.5113], ["O", 0.1154, 0.9313, 0.7504], ["Ba", 0.6137, 0.7613, 0.9329], ["Ba", 0.474, 0.7325, 0.5899], ["Ba", 0.0832, 0.4066, 0.2819], ["N", 0.3676, 0.8778, 0.4676], ["O", 0.6329, 0.5809, 0.5791], ["O", 0.2938, 0.5979, 0.0423], ["O", 0.8323, 0.0589, 0.8757], ["O", 0.8018, 0.9653, 0.668], ["Ba", 0.989, 0.0751, 0.7402], ["Ba", 0.5299, 0.4556, 0.6953], ["Ba", 0.3302, 0.6882, 0.8516], ["Ba", 0.383, 0.2968, 0.3569], ["Ba", 0.9584, 0.8929, 0.4655], ["O", 0.923, 0.4986, 0.1894], ["O", 0.4458, 0.8306, 0.7785], ["O", 0.829, 0.634, 0.0185], ["Ga", 0.159, 0.9362, 0.8913], ["N", 0.5721, 0.9425, 0.6061], ["O", 0.963, 0.6013, 0.7286], ["O", 0.1633, 0.2083, 0.3094], ["O", 0.9004, 0.4236, 0.9563], ["Ba", 0.6373, 0.1776, 0.8365], ["Ba", 0.7693, 0.6539, 0.7226], ["Ba", 0.9034, 0.2288, 0.9694], ["Ba", 0.2626, 0.4816, 0.5949], ["O", 0.4358, 0.0703, 0.7689], ["O", 0.3313, 0.9387, 0.1656], ["O", 0.6, 0.7125, 0.3772], ["O", 0.4776, 0.0899, 0.4257], ["O", 0.6483, 0.8213, 0.1181], ["O", 0.0639, 0.2611, 0.7527], ["Ba", 0.801, 0.1488, 0.5598], ["Ba", 0.2556, 0.2147, 0.8078], ["O", 0.5836, 0.3041, 0.3166], ["Ba", 0.5279, 0.5302, 0.3132], ["Ga", 0.3199, 0.5697, 0.1889], ["Ba", 0.9802, 0.1208, 0.3143], ["Ba", 0.4136, 0.0264, 0.0077], ["Ga", 0.4786, 0.9626, 0.4939], ["Ga", 0.1609, 0.5344, 0.0668], ["O", 0.2888, 0.6761, 0.644], ["O", 0.5895, 0.5822, 0.8394]]}, "structure_after_r2scan": {"lattice_angstrom": [[12.893, 0.207, 0.169], [0.207, 12.632, -0.333], [0.169, -0.333, 12.868]], "sites_fractional": [["Ba", 0.0417, 0.4468, 0.8251], ["Ba", 0.9542, 0.5683, 0.5153], ["O", 0.2632, 0.148, 0.6046], ["Ba", 0.1822, 0.2058, 0.0986], ["Ga", 0.7568, 0.952, 0.8037], ["N", 0.1591, 0.8224, 0.9479], ["N", 0.6189, 0.9772, 0.8608], ["Ba", 0.6456, 0.1063, 0.3238], ["O", 0.6406, 0.2848, 0.6591], ["Ba", 0.2881, 0.9623, 0.6615], ["O", 0.3744, 0.6761, 0.2479], ["Ga", 0.9321, 0.5335, 0.0579], ["Ba", 0.7076, 0.4817, 0.974], ["Ga", 0.7101, 0.9037, 0.5584], ["O", 0.9639, 0.2385, 0.1656], ["O", 0.1209, 0.0899, 0.9373], ["O", 0.7065, 0.2764, 0.9976], ["O", 0.7774, 0.5461, 0.4037], ["O", 0.6571, 0.5066, 0.1646], ["Ga", 0.5219, 0.9545, 0.7545], ["Ba", 0.4523, 0.2046, 0.6094], ["O", 0.1184, 0.8929, 0.3229], ["Ba", 0.7601, 0.6691, 0.2167], ["N", 0.4325, 0.4105, 0.5053], ["Ba", 0.3727, 0.3992, 0.9614], ["O", 0.1787, 0.5594, 0.2013], ["Ba", 0.9543, 0.7481, 0.926], ["O", 0.3869, 0.4336, 0.1914], ["O", 0.7702, 0.7636, 0.5368], ["Ba", 0.224, 0.7362, 0.4021], ["Ba", 0.5475, 0.2846, 0.121], ["Ba", 0.7969, 0.3682, 0.2357], ["Ba", 0.723, 0.9938, 0.0501], ["Ba", 0.6593, 0.3839, 0.4809], ["O", 0.0545, 0.591, 0.002], ["O", 0.3689, 0.2129, 0.0141], ["O", 0.8084, 0.2305, 0.3853], ["Ba", 0.2686, 0.0248, 0.3462], ["O", 0.5777, 0.0874, 0.1352], ["O", 0.1771, 0.3888, 0.0054], ["Ba", 0.2011, 0.805, 0.1435], ["Ba", 0.1062, 0.7369, 0.6951], ["Ba", 0.1083, 0.2398, 0.5377], ["O", 0.7531, 0.9783, 0.4453], ["Ga", 0.6955, 0.6555, 0.4686], ["O", 0.9827, 0.0867, 0.5247], ["Ba", 0.4975, 0.8356, 0.2521], ["O", 0.1, 0.4402, 0.4776], ["O", 0.7905, 0.8183, 0.8492], ["O", 0.3551, 0.3699, 0.767], ["O", 0.06, 0.7316, 0.5139], ["O", 0.1149, 0.9388, 0.7553], ["Ba", 0.6093, 0.7679, 0.9324], ["Ba", 0.4669, 0.7241, 0.5976], ["Ba", 0.0823, 0.4065, 0.2836], ["N", 0.365, 0.8701, 0.4736], ["O", 0.6304, 0.5882, 0.5775], ["O", 0.2972, 0.5889, 0.0334], ["O", 0.8269, 0.0659, 0.869], ["O", 0.7968, 0.9619, 0.6638], ["Ba", 0.9815, 0.0793, 0.7334], ["Ba", 0.5276, 0.4625, 0.7038], ["Ba", 0.323, 0.7106, 0.8679], ["Ba", 0.3856, 0.2976, 0.3533], ["Ba", 0.9553, 0.8909, 0.4603], ["O", 0.9298, 0.5107, 0.1954], ["O", 0.4433, 0.8359, 0.7875], ["O", 0.8338, 0.6385, 0.0286], ["Ga", 0.1375, 0.9509, 0.899], ["N", 0.5688, 0.9275, 0.6058], ["O", 0.9609, 0.6094, 0.7313], ["O", 0.1641, 0.2064, 0.3113], ["O", 0.9049, 0.4235, 0.9627], ["Ba", 0.6428, 0.1844, 0.8354], ["Ba", 0.7655, 0.6608, 0.7175], ["Ba", 0.9094, 0.2268, 0.9817], ["Ba", 0.2671, 0.4655, 0.6053], ["O", 0.4259, 0.0714, 0.7637], ["O", 0.3363, 0.9394, 0.1686], ["O", 0.6056, 0.7101, 0.3751], ["O", 0.4793, 0.0784, 0.4293], ["O", 0.6475, 0.8275, 0.1185], ["O", 0.0596, 0.2651, 0.7397], ["Ba", 0.7947, 0.1476, 0.5569], ["Ba", 0.2458, 0.2056, 0.8064], ["O", 0.5832, 0.3031, 0.3117], ["Ba", 0.5234, 0.5327, 0.3137], ["Ga", 0.3237, 0.5627, 0.1775], ["Ba", 0.9781, 0.1231, 0.3109], ["Ba", 0.4293, 0.0251, 0.0121], ["Ga", 0.4771, 0.9535, 0.497], ["Ga", 0.1654, 0.5267, 0.0576], ["O", 0.2916, 0.6561, 0.6793], ["O", 0.6097, 0.5876, 0.8367]]}, "run_times": ["r²SCAN and HSE06 on the channel's crystal in our DFT code (8 atoms): 8 s on 16 vCPUs (Intel Xeon).", "melt, quench and vibrations of the glass with PET-MAD, 6 runs (94 atoms): 1,491 to 1,587 s each on 4 vCPUs (AMD EPYC).", "r²SCAN relaxation of the glass in our DFT code, 6 runs (94 atoms): 520 to 1,796 s each on 16 vCPUs (Intel Xeon).", "levels of the glass in our DFT code, once with HSE06 and twice with dielectric-dependent PBE0, 6 runs (94 atoms): 467 to 1,024 s each on 16 vCPUs (Intel Xeon).", "melt and quench of the insulator on the channel with PET-MAD, 10 runs (272 atoms): 1,124 to 1,626 s each on 16 vCPUs (AMD EPYC).", "r²SCAN relaxation of the stack in our DFT code, 10 runs (368 atoms): 373 to 960 s each on 16 vCPUs (Intel Xeon)."]}